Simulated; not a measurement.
{"step": "Si(CH3)2(N(C(CH3)(NCH3))(CH3))* → Me-amd* + Si(CH3)2*", "abbreviations": {"Me-amd": "N,N'-dimethylacetamidinate, C4H9N2"}, "face": "Ru(0001)", "about": "Part of a network of reactions for the thermal atomic layer deposition of Ru on itself. The slab was cut from the crystal at rev-vdW-DF2's lattice (a = 2.711, c = 4.276 Å), and is 6.4 Å thick, with its lowest 50% of atoms held. In rev-vdW-DF2's tests of this slab with Cl, CO and an adatom, a finer k-mesh than the energies' moved an energy of adsorption by up to 0.01 eV (0.5%), a wider cell (where the site was the same) by 0.01 eV (0.6%), and more held layers by 0.07 eV (3.3%), where the percentages are of those energies' mean size.", "method": "Plane-wave PAW DFT in our DFT code. rev-vdW-DF2 made the structures and vibrations, from starts that learned potentials proposed, and r²SCAN+rVV10, optB88-vdW and RPBE are single points on those structures. optB88-vdW is close kin to rev-vdW-DF2, so their agreement shows little, and RPBE has no dispersion, so it binds large fragments too weakly. A star marks what is adsorbed. Each fragment is alone in its cell on a clean face, where a film that grows is crowded and rough. Energies are electronic, with no zero-point energy unless they say so. The slab is Ru64, with its lowest 32 atoms held, in a cell of 1.02 nm² by 25 Å, with a dipole correction. Its k-mesh is 2×2 shifted for structures and 3×3 shifted for energies, which are extrapolated from a Gaussian smearing of 0.2 eV. Each energy had a search for lower electronic states. rev-vdW-DF2's also tested for a magnet, and the other methods have spin only where it found one. Wavenumbers are with the slab held still, so by the reduced mass the stretch of a bond to one of its atoms is too low, by up to about half where that atom is much the lighter. Reactants and products are each at their lowest found, and apart, from runs that aren't among those timed here. Atoms count as bonded within 1.22 times the sum of their covalent radii plus 0.1 Å, and hollows of different stacking aren't told apart.", "search": "The learned potential PET-MAD began 18 scans and 40 guesses with the bonds half made, and refined the lowest, which it also tried at 24 other places. Another learned potential climbed from 32 copies of the lowest tops. DFT tried 2 of the lowest paths, and a lower one may exist. Moves between sites and conformers are taken to be faster than the step. One calculator jumped between all these structures, which is the likely cause of any warning on its trajectory's energy.", "known_errors": ["Against 15 barriers of small molecules on Ru, Rh, Ir and NiAl, derived from measurements (three are those of functionals that match molecular beams, one of them RPBE), the mean absolute error was 0.41 eV (46% of the mean size) in rev-vdW-DF2, 0.50 (55%) in r²SCAN+rVV10, 0.35 (39%) in optB88-vdW and 0.16 (18%) in RPBE. On average rev-vdW-DF2 put the 7 from the gas 0.56 eV (77%) too low, the 5 splittings on the surface 0.29 eV (31%) too low and the 3 recombinations 0.28 eV (22%) too high. In rev-vdW-DF2, 29 differences between them of over 0.2 eV (0.87 on average) were 58% off, and 86% had the right sign. So rev-vdW-DF2 missed our pass mark (0.2 eV and 25%, with differences under 50% off and 85% right in sign). RPBE met it. Trends between faces are barely tested. No measured case had a halogen, a precursor or a large ligand, or was on Mo or a silicide.", "A random 162 steps were searched again on PET-MAD alone, about three times as hard and from another seed. In rev-vdW-DF2 its top was over 0.1 eV lower (about 14% of a typical barrier) in 24, and that much higher in 11. Only 10 of the lower ones were converged saddles that lead to the products, and those were at most 0.5 eV lower.", "As a test of the program alone, VASP made r²SCAN+rVV10 single points on the same structures for 1099 steps of smaller fragments without spin. Its barriers differed from our DFT code's by a mean 0.004 eV (0.6% of their mean size), and by at most 0.03."], "outcome": "The top is a saddle that was converged on DFT's forces, with a negative curvature along its mode. DFT relaxations from its two sides gave the structures before and after it. Those could stop at 0.05 eV/Å, so either may be a shelf and no true minimum.", "top_above_the_reactants_eV": {"rev-vdW-DF2": 0.41, "r²SCAN+rVV10": 0.4, "optB88-vdW": 0.37, "RPBE": 0.19, "range": "0.22 eV, 64% of their mean size (0.04 eV without RPBE)"}, "reaction_energy_eV": {"rev-vdW-DF2": -0.16, "r²SCAN+rVV10": -0.22, "optB88-vdW": -0.11, "RPBE": -0.52, "range": "0.41 eV, 162% of their mean size (0.11 eV without RPBE)", "signs": "agree"}, "rates": {"about": "By transition-state theory, at kT/h over the highest in free energy of the top and the two sides, with no tunnelling, diffusion or count of equivalent paths. Where two fragments meet, a constant is per site, and is to be multiplied by both coverages. The adsorbate's atoms vibrate harmonically on a rigid slab, with imaginary modes and those under 50 cm⁻¹ raised to that, which understates the entropy of what is loosely bound.", "°C": [200, 300, 400], "forward": {"rev-vdW-DF2_zero_point_change_to_the_top_eV": -0.04, "rev-vdW-DF2_prefactor_over_the_top_at_300_°C_per_s": "6.1e+13", "log10_rate_constant_per_s": {"rev-vdW-DF2": [9.7, 10.5, 11.0], "r²SCAN+rVV10": [9.8, 10.6, 11.1], "optB88-vdW": [10.1, 10.8, 11.3], "RPBE": [12.0, 12.4, 12.6], "range": [2.3, 1.9, 1.6], "range_without_RPBE": [0.4, 0.3, 0.3]}}, "backward": {"rev-vdW-DF2_zero_point_change_to_the_top_eV": 0.03, "rev-vdW-DF2_prefactor_over_the_top_at_300_°C_per_s": "7.5e+11", "log10_rate_constant_per_s": {"rev-vdW-DF2": [5.5, 6.6, 7.4], "r²SCAN+rVV10": [4.9, 6.1, 7.0], "optB88-vdW": [6.3, 7.3, 8.0], "RPBE": [3.9, 5.3, 6.3], "range": [2.4, 2.0, 1.7], "range_without_RPBE": [1.4, 1.2, 1.0]}}}, "in_rev-vdW-DF2": {"apart": {"Si(CH3)2(N(C(CH3)(NCH3))(CH3))*": "N to 2 Ru; C to 1 Ru; N to 1 Ru; Si to 2 Ru", "Me-amd*": "N to 2 Ru; N to 1 Ru", "Si(CH3)2*": "Si to 3 Ru"}, "along_the_path": {"before": {"eV_against_the_top_on_the_structures_mesh": -0.19, "parting_N11–Si16_Å": 1.95, "bonded": "N to 1 Ru (×2); Si to 3 Ru"}, "top": {"eV_against_the_top_on_the_structures_mesh": 0.0, "parting_N11–Si16_Å": 2.41, "bonded": "N to 1 Ru (×2); Si to 3 Ru"}, "after": {"eV_against_the_top_on_the_structures_mesh": -0.39, "parting_N11–Si16_Å": 3.19, "bonded": "N to 1 Ru; N to 2 Ru; Si to 3 Ru"}}, "at_the_top": {"bonds_to_the_slab_Å": {"N5–Ru(s)": [2.1], "N11–Ru(s)": [2.16], "Si16–Ru(s)": [2.36, 2.51, 2.78]}, "own_bonds_Å": {"C1–N5": 1.47, "N5–C6": 1.32, "C6–C7": 1.51, "C6–N11": 1.36, "N11–C12": 1.47, "Si16–C17": 1.91, "Si16–C21": 1.9}, "bader_charge_e": -0.01, "bader_charges_e": {"C1": 0.31, "N5": -1.09, "C6": 0.99, "C7": 0.01, "N11": -1.11, "C12": 0.29, "Si16": 1.77, "C17": -0.7, "C21": -0.68}, "work_function_eV": {"clean": 5.3, "with_it": 3.68}, "d_band_centre_of_the_bonded_atoms_when_clean_eV": -1.46, "largest_move_of_a_slab_atom_Å": 0.19, "wavenumbers_cm-1": "128i 35 63 80 103 112 134 139 164 183 207 212 226 233 242 256 269 278 299 324 372 431 518 534 608 615 637 694 703 740 800 819 950 996 1011 1071 1078 1090 1116 1122 1212 1237 1321 1342 1353 1365 1376 1385 1392 1400 1405 1417 1423 1436 1446 1453 1494 2772 2874 2896 2920 2929 2939 2945 2952 2961 2976 2993 3000 3003 3022 3085", "structure_Å": "C1 0.00 0.00 2.90; H2 -0.92 -0.20 2.32; H3 -0.31 0.41 3.87; H4 0.51 -0.97 3.05; N5 0.84 0.94 2.15; C6 1.80 1.58 2.79; C7 2.23 1.16 4.18; H8 1.74 0.24 4.50; H9 3.32 0.99 4.18; H10 2.03 1.95 4.92; N11 2.42 2.65 2.21; C12 3.65 3.12 2.87; H13 4.45 2.37 2.81; H14 4.00 4.03 2.36; H15 3.49 3.39 3.93; Si16 0.86 4.48 2.01; C17 -0.63 3.61 2.84; H18 -1.25 4.42 3.25; H19 -0.28 2.97 3.67; H20 -1.31 2.98 2.22; C21 1.63 5.42 3.46; H22 1.69 4.82 4.38; H23 2.62 5.84 3.22; H24 0.96 6.28 3.65; Ru(s) 0.68 0.95 0.06; Ru(s) 2.08 3.27 0.17; Ru(s) -0.73 3.32 0.04; Ru(s) 0.66 5.72 0.01"}}, "run_times": ["a search for a fragment's poses with the learned potential PET-MAD (88 atoms): 931 s on 16 vCPUs (Intel Xeon).", "a search for a step's saddles with the learned potential PET-MAD (88 atoms): 1,121 s on 16 vCPUs (AMD EPYC).", "rev-vdW-DF2 search for a saddle and its ends in our DFT code, with the learned potential PET-MAD choosing the steps (88 atoms): 1,644 s on 16 vCPUs (Intel Xeon).", "rev-vdW-DF2 relaxation of a slab in our DFT code (64 atoms): 29 s on 16 vCPUs (AMD EPYC).", "rev-vdW-DF2 single point on a slab in our DFT code, with a search for lower electronic states, 3 runs (64 to 88 atoms): 18 to 319 s each on 16 vCPUs (AMD EPYC).", "r²SCAN+rVV10 single point on a slab in our DFT code, with a search for lower electronic states, 2 runs (64 to 88 atoms): 115 to 211 s each on 16 vCPUs (AMD EPYC).", "optB88-vdW single point on a slab in our DFT code, with a search for lower electronic states, 2 runs (64 to 88 atoms): 35 to 65 s each on 16 vCPUs (AMD EPYC).", "RPBE single point on a slab in our DFT code, with a search for lower electronic states, 2 runs (64 to 88 atoms): 31 to 128 s each on 16 vCPUs (AMD EPYC, Intel Xeon).", "searches for saddles and their ends with a learned potential, and not DFT (88 atoms): 25 s on one shared H100.", "rev-vdW-DF2 force constants of an adsorbate by finite differences in our DFT code, 4 runs (88 atoms): 576 to 2,112 s each on 16 vCPUs (AMD EPYC, Intel Xeon)."]}